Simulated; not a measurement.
{"step": "MoOCl4* → MoOCl3* + Cl*", "covered_by": "Mo*, 24 in the cell, or 17.7 a nm²", "face": "Mo₃Si(110)", "about": "Part of a network of reactions for the thermal atomic layer deposition of Mo3Si on itself. The slab was cut from the crystal at rev-vdW-DF2's lattice (a = 4.891 Å), and is 6.7 Å thick, with its lowest 44% of atoms held and Si outermost. In rev-vdW-DF2 it had the lowest surface energy of 15 endings of 5 low-index faces that aren't polar, each in its smallest cell, at chemical potentials midway between those of the film's equilibria with its two neighbouring solids. In rev-vdW-DF2's tests of this slab with Cl, CO and an adatom, a finer k-mesh than the energies' moved an energy of adsorption by up to 0.008 eV (0.5%), a wider cell (where the site was the same) by 0.005 eV (0.3%), and more held layers by 0.05 eV (3.1%), where the percentages are of those energies' mean size.", "method": "Plane-wave PAW DFT in our DFT code. rev-vdW-DF2 made the structures and vibrations, from starts that learned potentials proposed, and r²SCAN+rVV10, optB88-vdW and RPBE are single points on those structures. optB88-vdW is close kin to rev-vdW-DF2, so their agreement shows little. RPBE has no dispersion, so it binds large fragments too weakly, to the slab and to each other. A star marks what is adsorbed. Energies are electronic, with no zero-point energy unless they say so. PET-MAD ran with D3 dispersion. The slab is Mo48Si24, with its lowest 32 atoms held, in a cell of 1.35 nm² by 27.5 Å, with a dipole correction. Its k-mesh is 2×2 shifted for structures and 3×3 shifted for energies, which are extrapolated from a Gaussian smearing of 0.2 eV. Each energy had a search for lower electronic states. rev-vdW-DF2's also tested for a magnet, and the other methods have spin only where it found one. In a bond or a structure the slab's atoms are marked (s) and the layer's (l), and z is from the slab's highest atom under the layer alone. Atoms count as bonded within 1.22 times the sum of their covalent radii plus 0.1 Å, and hollows of different stacking aren't told apart. Wavenumbers are with the slab held still, so by the reduced mass the stretch of a bond to one of its atoms is too low, by up to about half where that atom is much the lighter. The layer is held still too, so the stretch of a heavy atom's bond to one of its light atoms can be several times too low. The layer serves as the surface. Its atoms stay near their places in the lowest arrangement found in which all touch the slab, and none of the slab's moves by over about 1.8 Å. Each energy is taken against that layer alone. Whatever the equation names is added to the whole layer. Whether such a layer would form, or last at a process's temperature, isn't tested here. Each reactant and product is at its lowest found, in a cell of its own with the whole layer.", "the_layer_alone_in_rev-vdW-DF2": {"copies_by_their_bonds": {"Mo to 3 Mo and 3 Si": 8, "Mo to 2 Mo and 2 Si": 8, "Mo to 1 Si": 8}, "contacts_of_bonding_length_between_copies": {"Mo–Mo": 80}}, "search": "The learned potential PET-MAD began 18 scans and 40 guesses with the bonds half made, and refined the lowest. DFT tried 2 of its lowest paths, and a lower one may exist. Moves between sites are taken to be faster than the step.", "known_errors": ["Against 15 barriers of small molecules on Ru, Rh, Ir and NiAl, derived from measurements (three are those of functionals that match molecular beams, one of them RPBE), the mean absolute error was 0.41 eV (46% of the mean size) in rev-vdW-DF2, 0.50 (55%) in r²SCAN+rVV10, 0.35 (39%) in optB88-vdW and 0.16 (18%) in RPBE. On average rev-vdW-DF2 put the 7 from the gas 0.56 eV (77%) too low, the 5 splittings on the surface 0.29 eV (31%) too low and the 3 recombinations 0.28 eV (22%) too high. In rev-vdW-DF2, 29 differences between them of over 0.2 eV (0.87 on average) were 58% off, and 86% had the right sign. So rev-vdW-DF2 missed our pass mark (0.2 eV and 25%, with differences under 50% off and 85% right in sign). RPBE met it. Trends between faces are barely tested. No measured case had a halogen, a precursor or a large ligand, or was on Mo or a silicide.", "In all 26 whole reactions that were checked against tabulated enthalpies (of metal halides, carbonyls and RuO₄), all four methods put the way from the gaseous precursor to the film too far uphill, by a mean 1.6 to 1.9 eV a molecule (47% to 57% of the mean size). Their spread doesn't show this error, and how it's shared among the steps is unknown.", "That check is of clean faces. Among spectators only two values were checked, water's binding among O on Ru and CO's barrier to burning among O on Rh (with 0.44 of a layer, against the measured 0.5), and the mean absolute error was 0.18 eV (20% of the mean size) in rev-vdW-DF2, 0.33 (37%) in r²SCAN+rVV10, 0.18 (21%) in optB88-vdW and 0.27 (30%) in RPBE. These are too few for a pass.", "A lower arrangement may exist. A fragment that is no step's reactant has seldom had such a start.", "Of 161 random states and tops on covered faces, a search twice as long from another seed found one lower by over 0.1 eV for 29 (18%), by 1.12 eV at most, and only a higher one for 25. It found one for 1 of the 2 that had none.", "In 14 random cases with no spin in the narrower cells, VASP's r²SCAN+rVV10 gave the saddles' heights over their two ends within 0.008 eV of this program's on average (1.0% of their mean size), and 0.04 eV at worst."], "outcome": "The top is a saddle that was converged on DFT's forces, with a negative curvature along its mode. DFT relaxations from its two sides gave the structures before and after it. Those could stop at 0.05 eV/Å, so either may be a shelf and no true minimum.", "top_above_the_reactants_eV": {"covered": {"rev-vdW-DF2": 0.26, "r²SCAN+rVV10": 0.32, "optB88-vdW": 0.26, "RPBE": 0.21, "range": "0.11 eV, 42% of their mean size (0.06 eV without RPBE)"}, "clean": {"rev-vdW-DF2": 0.08, "r²SCAN+rVV10": 0.06, "optB88-vdW": 0.05, "RPBE": 0.01}}, "top_above_the_free_molecule_eV": {"covered": {"rev-vdW-DF2": -7.63, "r²SCAN+rVV10": -8.37, "optB88-vdW": -7.55, "RPBE": -5.62, "range": "2.75 eV, 38% of their mean size (0.82 eV without RPBE)", "signs": "agree"}, "clean": {"rev-vdW-DF2": -3.41, "r²SCAN+rVV10": -3.62, "optB88-vdW": -3.44, "RPBE": -1.62}}, "rise_of_the_top_from_the_clean_face_eV": {"rev-vdW-DF2": -4.22, "r²SCAN+rVV10": -4.76, "optB88-vdW": -4.11, "RPBE": -4.0, "range": "0.76 eV, 18% of their mean size (0.65 eV without RPBE)", "signs": "agree"}, "rates": {"about": "By transition-state theory, at kT/h over the highest in free energy of the top and the two sides, with no tunnelling, diffusion or count of equivalent paths. Where two fragments meet, a constant is per site, and is to be multiplied by both coverages. The adsorbate's atoms vibrate harmonically on a rigid slab, with imaginary modes and those under 50 cm⁻¹ raised to that, which understates the entropy of what is loosely bound. They leave out the layer's own vibrations and the entropy of its arrangements. The products apart have no energy here, so no rise to them is counted.", "°C": [200, 300, 400], "forward": {"rev-vdW-DF2_zero_point_change_to_the_top_eV": -0.01, "rev-vdW-DF2_prefactor_over_the_top_at_300_°C_per_s": "3.8e+12", "log10_rate_constant_per_s": {"rev-vdW-DF2": [9.9, 10.3, 10.7], "r²SCAN+rVV10": [9.2, 9.8, 10.3], "optB88-vdW": [9.8, 10.3, 10.7], "RPBE": [10.4, 10.8, 11.1], "range": [1.2, 1.0, 0.8], "range_without_RPBE": [0.7, 0.5, 0.4]}}, "from_the_gas": {"about": "Of an ideal gas that is trapped at every collision, and then either leaves or takes this step, on 15 sites a nm².", "collisions_per_site_and_s_at_10_Pa": [5100.0, 4600.0, 4300.0], "log10_chance_per_collision": {"rev-vdW-DF2": [0.0, 0.0, 0.0], "r²SCAN+rVV10": [0.0, 0.0, 0.0], "optB88-vdW": [0.0, 0.0, 0.0], "RPBE": [0.0, 0.0, 0.0], "range": [0.0, 0.0, 0.0], "range_without_RPBE": [0.0, 0.0, 0.0]}}}, "in_rev-vdW-DF2": {"apart": {"MoOCl4*": "Mo to 6 Mo; Cl to 2 Mo (×2); Cl to 1 Mo; O to 3 Mo", "Cl*": "Cl to 2 Mo"}, "along_the_path": {"before": {"eV_against_the_top_on_the_structures_mesh": -0.01, "parting_Mo1–Cl3_Å": 2.85, "bonded": "Mo to 6 Mo; Cl to 2 Mo (×2); Cl to 3 Mo; O to 1 Mo"}, "top": {"eV_against_the_top_on_the_structures_mesh": 0.0, "parting_Mo1–Cl3_Å": 3.04, "bonded": "Mo to 6 Mo; Cl to 2 Mo (×2); Cl to 3 Mo; O to 1 Mo"}, "after": {"eV_against_the_top_on_the_structures_mesh": -0.29, "parting_Mo1–Cl3_Å": 4.01, "bonded": "Mo to 6 Mo; Cl to 2 Mo (×3); O to 1 Mo"}}, "at_the_top": {"bonds_to_the_slab_Å": {"Mo1–Mo(l)": [2.75, 2.89, 2.92, 2.93, 3.17, 3.46], "Cl2–Mo(l)": [2.49, 2.5], "Cl3–Mo(l)": [2.47, 2.52, 2.93], "Cl5–Mo(l)": [2.46, 2.52], "O6–Mo(l)": [1.86]}, "own_bonds_Å": {"Mo1–Cl2": 2.54, "Mo1–Cl4": 2.35, "Mo1–Cl5": 2.56, "Mo1–O6": 1.98}, "bader_charge_e": -2.04, "bader_charges_e": {"Mo1": 1.15, "Cl2": -0.57, "Cl3": -0.58, "Cl4": -0.52, "Cl5": -0.55, "O6": -0.96}, "work_function_eV": {"the_layer_alone": 4.19, "with_it": 5.02}, "wavenumbers_cm-1": "45i 69 88 114 120 133 159 169 178 185 193 225 248 252 269 331 428 612", "structure_Å": "Mo1 0.00 0.00 3.94; Cl2 -0.34 -2.51 4.06; Cl3 -2.91 0.88 3.97; Cl4 -0.71 -0.13 6.18; Cl5 0.42 2.44 4.59; O6 1.91 -0.31 4.35; Mo(l) -1.71 -0.43 1.64; Mo(l) 2.52 -0.65 2.63; Mo(l) 1.79 2.62 2.56; Mo(l) 0.30 -1.89 1.72; Mo(l) 0.81 0.97 1.03; Mo(l) -1.17 2.13 2.65; Mo(l) -2.29 -3.00 2.59; Mo(l) -3.76 1.01 1.66"}}, "doubts": ["Some of these results are doubtful; see the notes after them."], "notes_on_the_results": {"doubts": ["In rev-vdW-DF2 1 of 3 starts of MoOCl4* didn't stay as they were. The lowest of those became MoOCl2* + 2 Cl*, 1.47 eV below the given state, which may be short-lived.", "On PET-MAD 104 of 112 starts of MoOCl4* broke up, so it may split as it lands. Its state is only the lowest that stayed whole."]}, "run_times": ["a search for a fragment's layers with the learned potential PET-MAD (100 atoms): 3,486 s on 16 vCPUs (AMD EPYC).", "anneals by molecular dynamics, and relaxations with a learned potential, and not DFT (96 atoms): 92 s on one shared H100.", "relaxations with a learned potential, and not DFT (96 atoms): 1 s on one shared H100.", "rev-vdW-DF2 relaxation of a slab in our DFT code, 5 runs (96 atoms): 214 to 279 s each on 16 vCPUs (AMD EPYC, Intel Xeon).", "rev-vdW-DF2 single point on a slab in our DFT code, with a search for lower electronic states, 4 runs (96 to 102 atoms): 47 to 1,676 s each on 16 vCPUs (AMD EPYC, Intel Xeon).", "a search for a fragment's poses with the learned potential PET-MAD (102 atoms): 2,111 s on 16 vCPUs (Intel Xeon).", "a search for a step's saddles with the learned potential PET-MAD (102 atoms): 1,076 s on 16 vCPUs (Intel Xeon).", "rev-vdW-DF2 search for a saddle and its ends in our DFT code, with the learned potential PET-MAD choosing the steps (102 atoms): 3,393 s on 16 vCPUs (Intel Xeon).", "r²SCAN+rVV10 single point on a slab in our DFT code, with a search for lower electronic states, 2 runs (96 to 102 atoms): 383 to 857 s each on 16 vCPUs (Intel Xeon).", "optB88-vdW single point on a slab in our DFT code, with a search for lower electronic states, 2 runs (96 to 102 atoms): 114 to 171 s each on 16 vCPUs (Intel Xeon).", "RPBE single point on a slab in our DFT code, with a search for lower electronic states, 2 runs (96 to 102 atoms): 61 to 91 s each on 16 vCPUs (AMD EPYC, Intel Xeon).", "rev-vdW-DF2 force constants of an adsorbate by finite differences in our DFT code (102 atoms): 2,694 s on 16 vCPUs (Intel Xeon)."]}